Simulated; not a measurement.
{"formula": "KAg2InCl6", "space_group": "R3", "property": "electric field gradients and quadrupole couplings", "method": {"name": "r²SCAN+rVV10", "program": "dft", "known_error": "In our tests on 74 crystals, 83 quadrupole couplings of various elements lay typically 10% from the measured ones, and within 25% four times in five, though small ones can be far off."}, "notes": ["The gradients are for atoms at rest. Vzz is the tensor's principal value of largest size. A coupling is the size of eQVzz/h, for the isotope's tabulated quadrupole moment Q (Stone, IAEA, INDC(NDS)-0833, 2021). A site's number counts its element's sites in the structure's order.", "Spin–orbit coupling is left out, which can move the gradients at and beside In. In our tests it moved some heavy elements' by next to nothing, and Bi's in Bi₂Se₃ by over half.", "The remaining notes are on the crystal's structure and ground state.", "r²SCAN+rVV10 puts Cu's and Ag's filled d levels too high, so such a compound's gap is typically 1 to 2 eV too narrow, and can close."], "caution": "Some of these results are doubtful; see the notes after them.", "values": {"sites": {"K": {"Vzz_1e21_V_per_m2": 0.67, "asymmetry": 0.0, "isotope": "39K", "quadrupole_coupling_size_MHz": 0.982, "highest_NQR_line_MHz": 0.491}, "Ag1": {"Vzz_1e21_V_per_m2": 2.04, "asymmetry": 0.0}, "Ag2": {"Vzz_1e21_V_per_m2": -0.45, "asymmetry": 0.0}, "In": {"Vzz_1e21_V_per_m2": -0.4, "asymmetry": 0.0, "isotope": "115In", "quadrupole_coupling_size_MHz": 7.41, "highest_NQR_line_MHz": 1.23}, "Cl1": {"Vzz_1e21_V_per_m2": 11.3, "asymmetry": 0.72, "Vzz_axis": "towards a neighbouring In", "isotope": "35Cl", "quadrupole_coupling_size_MHz": 22.4, "highest_NQR_line_MHz": 12.1}, "Cl2": {"Vzz_1e21_V_per_m2": -8.45, "asymmetry": 0.93, "Vzz_axis": "at 88° to its shortest bond (to In)", "isotope": "35Cl", "quadrupole_coupling_size_MHz": 16.7, "highest_NQR_line_MHz": 9.48}}}, "structure": {"cell": {"a": 6.871, "c": 18.81}, "sites": [["K", "3a", 0, 0, 0], ["Ag", "3a", 0, 0, 0.189], ["Ag", "3a", 0, 0, 0.7111], ["In", "3a", 0, 0, 0.5173], ["Cl", "9b", 0.0236, 0.3569, 0.1103], ["Cl", "9b", 0.0725, 0.7163, 0.2677]], "relaxed_in": "r²SCAN+rVV10", "starting_structure": "a calculated one from the Alexandria database"}, "ground_state": {"method": "r²SCAN+rVV10", "program": "dft", "energy_above_hull_meV_per_atom": 35, "magnetic_order": "none"}, "notes_on_the_results": {"notes": ["By Löwdin's projections, Cl1's p orbital along the axis of Vzz holds 1.71 electrons, and the two across it 1.91 each on average; Cl2's p orbital along the axis of Vzz holds 1.94 electrons, and the two across it 1.80 each on average. These counts move charge from anions to cations, so they compare only between sites with like neighbours, and to about 0.03 electron. In our tests an imbalance of under 0.2 electron followed the gradient poorly.", "Where the asymmetry is near 1, Vzz's sign and axis say little."]}, "run_times": {"this_property": ["r²SCAN+rVV10 single point with electric field gradients (10 atoms, 196 k-points): 43 s on 4 vCPUs (Intel Xeon).", "r²SCAN+rVV10 single point (10 atoms, 196 k-points): 64 s on 4 vCPUs (Intel Xeon).", "Together these used 7.1 vCPU-minutes."]}}